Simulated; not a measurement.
{"formula": "Y5Co3", "space_group": "I4/mcm", "property": "relaxed structure and formation energy", "method": {"name": "r²SCAN", "program": "dft", "known_error": "On magnetic metals in our tests, it missed measured formation enthalpies by 0.08 eV per atom and volumes by 2% on average. Its competing phases and elements may have used any of our builds. Put on one zero, their energies agreed within 0.13 meV per atom in nine of ten, but about one magnetic run in fifty ended in another state."}, "notes": ["A learned potential took the relaxation's first steps, and DFT finished it. No distortion of lower symmetry was looked for, except any that an order of spins or orbitals brings, so the crystal may be unstable against one.", "The hull is built from a list of measured and predicted phases of these elements, in the same method. Most of those were relaxed by a learned potential and then loosely by DFT, which in a few left the potential's cell as it was.", "In our tests the cohesive energies of 22 transition metals missed by 0.4 eV per atom on average, and a compound carries its elements' errors in proportion.", "The states at the Fermi level are averaged over about 0.1 eV.", "A label such as Y1 counts that element's sites, in the structure's order.", "The formation energy is relative to hcp Y (ferromagnetic in r²SCAN, unlike the real metal; the moments lower that metal by about 40 meV per Y atom) and ferromagnetic fcc Co (lower in r²SCAN than its usual form).", "r²SCAN puts the magnetic metals Cr, Fe and Co too low in energy beside many of their compounds, so one that has been made can seem unstable, most of all where that element is among its competing phases. In our tests, the formation energies of CoSb, Co₂P, Zr₂Co, HfCo₂, FeGe, FeSi and Cr₃Si lay about 0.1 to 0.2 eV per atom above measured ones, but those of Pt's alloys with Cr or Fe (CrPt₃, FePt, FePt₃ and Fe₃Pt) lay about as far below.", "r²SCAN can give a metal moments that are too large, or that the real one lacks, and can choose the wrong order."], "values": {"formation_energy_eV_per_atom": -0.015, "energy_above_hull_meV_per_atom": 72, "cohesive_energy_eV_per_atom": 4.36, "band_gap_eV": 0.0, "states_at_fermi_level_per_eV_per_atom": 0.63, "unenhanced_sommerfeld_coefficient_mJ_per_K2_per_mol_of_atoms": 1.49, "density_g_per_cm3": 5.6, "volume_Å3_per_atom": 23.05, "magnetic_order": "ferrimagnetic", "kind_of_order_is_decided_in_this_method": true, "net_moment_μB_per_formula_unit": 1.05, "dimensions_of_bonding": 3, "is_polar": false, "nearest_neighbours_Å": {"Co–Co": 2.17, "Y–Co": 2.9}, "neighbours": {"Y1": "6 Co (4 at 2.90 and 2 at 3.62 Å) and 8 Y at 3.37 Å", "Y2": "5 Co (2 at 2.97 and 3 at 3.03 Å) and 8 Y at 3.36 to 3.72 Å", "Co1": "10 Y (8 at 3.03 and 2 at 3.62 Å)", "Co2": "1 Co at 2.17 Å and 8 Y (2 at 2.90, 4 at 2.97 and 2 at 3.03 Å)"}, "lowest_mixture_of_other_formulas": [{"formula": "YCo", "space_group": "R-3m", "share_of_atoms": 0.75, "formation_energy_eV_per_atom": -0.116, "structure_is_from": "the Materials Project"}, {"formula": "Y", "share_of_atoms": 0.25}], "energy_above_that_mixture_meV_per_atom": 72}, "structure": {"cell": {"a": 7.139, "c": 14.472}, "sites": [["Y", "4c", 0, 0, 0], ["Y", "16l", 0.1764, 0.6764, 0.1458], ["Co", "4a", 0, 0, 0.25], ["Co", "8h", 0.3924, 0.8924, 0]], "relaxed_in": "r²SCAN", "before_relaxation": {"source": "a calculated one from the Alexandria database", "space_group": "I4/mcm", "cell": {"a": 7.085, "c": 14.366}, "sites": [["Y", "4c", 0, 0, 0], ["Y", "16l", 0.1776, 0.6776, 0.1437], ["Co", "4a", 0, 0, 0.25], ["Co", "8h", 0.3886, 0.8886, 0]]}}, "notes_on_the_results": {"notes": ["Another structure of this formula, one built by analogy with a form of Y₅Ir₃, in space group P4/ncc, lies 26 meV per atom above the crystal."]}, "run_times": {"relaxation_and_ground_state": ["The learned potential PET-OMat, first guess at the structure, which DFT may not use (16 atoms): 7 s on 4 vCPUs (AMD EPYC).", "r²SCAN single point, 2 runs (16 atoms): 19 s (147 k-points, light settings) and 26 s (32 k-points, spin-polarised) on 4 vCPUs (AMD EPYC).", "r²SCAN single point, 21 runs (spin-polarised): from 11 s (16 atoms, 147 k-points, light settings) to 2.6 min (32 atoms, 64 k-points, light settings) on 16 vCPUs, summing to 16 min.", "r²SCAN relaxation, 3 runs (spin-polarised): from 24 s (16 atoms, 147 k-points, 5 steps) to 2.7 min (32 atoms, 60 k-points, 6 steps) on 16 vCPUs (AMD EPYC), summing to 3.6 min.", "r²SCAN single point, 2 runs (spin-polarised, light settings): 97 s (32 atoms, 64 k-points) and 5.1 min (16 atoms, 147 k-points) on 16 vCPUs (AMD EPYC).", "r²SCAN single point with band energies (16 atoms, 256 k-points, bands at 70 k-points, spin-polarised): 44 s on 16 vCPUs (AMD EPYC).", "Together these used 7.3 vCPU-hours."]}}